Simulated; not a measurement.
{"material": "amorphous SiO₂/largely crystalline HfO₂ with an oxide layer of 50% Pb and 50% Ti", "family": "dipole layers between amorphous silica and largely crystalline hafnia", "design": {"dopant": "Ti", "codopant": "Pb", "share": 50}, "added_cations_1e14_per_cm2": {"Pb": 3.63, "Ti": 3.63}, "method": "Learned potentials made this structure. NEP89 quenched the two films, and PET-MAD relaxed them, and then, with every mass set to 25 u, melted the middle of the stack at 5000 K, held it at 3200 K for 4.5 ps, cooled it to 1400 K in 9 ps and then to 100 K, and relaxed it. r²SCAN at 500 eV (PAW, Γ point, dipole correction) then relaxed it for up to 12 steps, towards 0.12 eV/Å. Atoms tagged 0 stayed where the potentials put them, and those tagged 2 moved as one body. The undoped stacks' and crystalline oxides' values were calculated beforehand in the DFT code, with the same PAW files. A threshold shift is the vacuum step of a blank, which is the same stack with a layer of HfO₂, less this stack's.", "check_against_measurements": "This method missed its check: for six elements, differences between mean shifts were 0.32 V off, where 0.25 was allowed and predicting no change gives 0.44. That supports a large change's direction, and not its size. The other quantities are unchecked. No measured shift was compared for Pb. Measured with Ti alone, in other stacks: about +0.25 V for 1 nm of its oxide (Maeng et al., Applied Physics Letters 96, 082905, 2010).", "limits": "There is no silicon channel, gate metal or fixed charge, and the layer was put at the interface by hand. The potentials have no explicit long-range electrostatics. PET-MAD's energies favour large dipoles more than r²SCAN's do, so it probably exaggerates differences between layers. The slab's free faces can set its gap. The melt's height is fixed by an assumed volume for each oxide, which the added thickness mostly repeats.", "note": "This is one small glass. Its step scatters from glass to glass by 0.6 to 1.2 V, depending on the layer, so only the mean of many is a prediction. A state's shares are as the DFT code divides it among the atoms, and another division would give other shares.", "zero_of_the_shifts": "The blank only adds HfO₂ to HfO₂, which should shift nothing, yet its vacuum step lies 0.26 ± 0.05 V from that of the stack with no layer, for an unknown cause. So the zero of these shifts is unsure by about that much, and those from the blank were mostly more negative than the measured ones.", "threshold_shift_of_all_cells_V": {"mean": -0.456, "standard_error": 0.061, "cells": 127, "mean_from_the_stack_with_no_layer": -0.196}, "r2SCAN": {"vacuum_step_hafnia_less_silica_eV": -1.702, "slab_gap_eV": 3.21, "highest_filled_state_shares": {"O": 0.75, "Si": 0.03, "Hf": 0.01, "Ti": 0.01, "Pb": 0.21}, "lowest_empty_state_shares": {"O": 0.19, "Si": 0.01, "Hf": 0.01, "Ti": 0.76, "Pb": 0.03}, "threshold_shift_V": 0.6, "largest_force_left_eV_per_angstrom": 0.1, "dopants": {"Pb": {"effective_coordination_number": 3.4, "oxygen_bond_angstrom": 2.353, "share_of_its_oxygens_on_Si": 0.67, "share_of_its_oxygens_on_Hf": 0.4}, "Ti": {"effective_coordination_number": 4.87, "oxygen_bond_angstrom": 1.907, "share_of_its_oxygens_on_Si": 0.4, "share_of_its_oxygens_on_Hf": 0.5}}, "Si_O_Si_bridges": 41, "oxygens_on_one_Si": 14, "O_O_bonds": 0}, "structure_from_the_learned_potentials": {"cell_angstrom": [10.5, 10.5, 29.0], "elements": "O Si O Si O O Si Si O Si O Si O O O O Si O O O O Si Si O O O Si O O O O O Si O O O O Si O O O O Si O O Si Si Si O O O Si O O Si O O O O O O Si Si O O O O O Si Si Si Si O O O O O Hf O Hf O Hf O O O O Hf O O O Hf O O O Hf Hf O O O O O Hf O O O Hf O O O O O Hf Hf Hf Hf Hf Hf O O Hf O O O O Hf Hf O Hf O O Hf O Hf O O O O Hf Hf Hf O O O O Ti O Pb Ti Pb O O O O O O Ti O O O O Ti O Pb Pb", "tags": "11000111100000111010100001100110101010001001010000001100100111111111110012121112111122121221121111122122122212211212212221221212222211112212121111111111111111111111", "positions_angstrom": [[5.348, 5.266, 16.332], [7.041, 2.329, 11.153], [5.775, 4.204, 5.461], [0.482, 7.724, 6.104], [7.397, 4.171, 7.471], [2.852, 3.801, 9.891], [5.604, 10.47, 10.67], [1.45, 6.268, 16.207], [6.547, 3.557, 12.077], [7.151, 4.893, 6.024], [1.87, 5.605, 8.34], [2.647, 4.184, 8.35], [4.549, 8.046, 6.362], [10.038, 4.964, 7.336], [7.053, 2.671, 9.568], [6.014, 5.897, 11.003], [5.721, 6.968, 9.837], [0.224, 9.252, 5.56], [7.17, 7.812, 9.826], [6.677, 8.81, 7.475], [5.738, 1.39, 11.387], [1.114, 0.074, 6.013], [10.056, 5.0, 5.705], [2.691, 8.866, 8.266], [0.391, 0.531, 7.381], [0.479, 3.74, 11.07], [2.064, 3.292, 11.223], [0.072, 7.45, 7.68], [1.223, 1.496, 5.231], [10.365, 6.03, 9.914], [8.959, 9.579, 11.252], [8.544, 4.627, 5.2], [3.319, 9.041, 9.743], [0.797, 4.043, 5.224], [2.342, 1.685, 11.134], [3.434, 2.932, 5.516], [6.839, 10.304, 9.638], [5.918, 7.465, 6.993], [4.088, 4.281, 7.615], [10.306, 6.548, 5.222], [0.225, 6.694, 15.247], [8.363, 1.619, 7.566], [0.286, 5.98, 8.36], [2.124, 9.432, 10.779], [2.669, 10.062, 6.066], [7.14, 5.031, 11.855], [9.507, 0.617, 8.188], [7.537, 9.067, 8.821], [5.611, 6.534, 8.286], [2.092, 7.518, 6.052], [8.942, 9.605, 8.293], [4.738, 3.371, 6.418], [8.427, 1.663, 11.716], [9.925, 1.048, 9.704], [7.131, 2.637, 7.956], [1.788, 3.089, 7.478], [0.415, 0.45, 12.188], [5.706, 2.26, 7.189], [6.842, 6.506, 6.056], [8.466, 4.768, 10.949], [4.278, 10.345, 9.772], [9.554, 0.547, 11.216], [7.524, 8.818, 15.588], [4.322, 7.78, 10.136], [6.221, 8.478, 16.57], [1.743, 4.662, 16.323], [3.039, 10.381, 13.013], [5.583, 9.482, 11.977], [2.012, 0.254, 11.787], [10.045, 5.074, 11.212], [1.808, 2.898, 5.84], [3.081, 8.616, 6.7], [8.917, 0.253, 20.046], [1.961, 8.978, 23.796], [5.256, 2.665, 19.427], [5.461, 8.976, 23.792], [2.161, 7.946, 19.86], [0.429, 6.7, 19.643], [7.607, 8.425, 18.87], [3.712, 2.578, 23.358], [1.895, 2.652, 19.851], [3.612, 1.411, 19.557], [6.854, 9.723, 14.375], [0.159, 5.208, 18.333], [3.714, 4.048, 21.967], [7.213, 4.047, 21.976], [1.907, 4.011, 18.321], [1.97, 6.535, 23.74], [10.198, 8.439, 18.957], [0.211, 4.051, 21.979], [7.21, 2.574, 23.362], [4.175, 7.713, 17.852], [5.442, 0.197, 20.119], [8.96, 6.534, 23.747], [3.721, 6.652, 19.628], [0.145, 1.521, 19.636], [5.395, 7.921, 19.982], [2.785, 6.821, 15.396], [1.993, 5.379, 20.119], [1.965, 3.726, 23.788], [7.215, 1.322, 21.776], [4.702, 7.086, 16.054], [3.719, 6.576, 21.782], [0.204, 1.325, 21.781], [8.695, 9.541, 16.469], [5.464, 5.165, 22.264], [0.209, 9.296, 21.982], [7.214, 6.574, 21.785], [3.689, 4.994, 18.351], [3.71, 9.296, 21.975], [8.959, 3.725, 23.796], [5.668, 4.334, 18.133], [8.934, 4.171, 18.541], [3.712, 7.827, 23.368], [1.63, 9.249, 18.329], [0.211, 7.83, 23.375], [8.961, 5.166, 22.272], [1.851, 0.122, 20.022], [5.462, 1.282, 23.728], [7.211, 7.826, 23.372], [3.71, 1.321, 21.776], [7.295, 3.012, 17.986], [7.213, 9.294, 21.977], [5.463, 6.532, 23.741], [5.595, 9.305, 18.513], [0.21, 2.578, 23.366], [5.545, 5.382, 20.033], [5.462, 10.41, 22.259], [0.213, 6.577, 21.79], [8.959, 8.977, 23.8], [1.96, 10.413, 22.265], [5.459, 3.724, 23.788], [7.14, 6.746, 19.769], [2.031, 9.742, 16.319], [0.121, 0.194, 18.071], [8.978, 5.692, 20.135], [1.959, 1.286, 23.732], [8.96, 10.414, 22.265], [7.098, 1.631, 19.603], [1.964, 5.167, 22.266], [8.153, 7.463, 14.973], [8.957, 1.283, 23.739], [8.92, 2.811, 19.987], [2.604, 3.916, 12.586], [3.031, 0.86, 16.31], [1.919, 1.886, 15.295], [3.354, 3.627, 14.562], [4.916, 9.93, 13.793], [1.634, 8.639, 14.32], [4.505, 8.355, 14.381], [10.146, 5.762, 12.684], [7.113, 0.257, 18.166], [4.457, 0.62, 15.23], [7.529, 5.669, 13.262], [1.463, 7.175, 17.582], [9.154, 5.863, 14.356], [3.128, 2.3, 17.658], [10.488, 2.806, 17.908], [7.344, 5.531, 18.179], [3.729, 10.351, 18.168], [8.884, 9.715, 18.315], [9.232, 4.397, 15.32], [10.127, 2.236, 15.65], [7.645, 8.315, 12.422]]}, "structure_after_r2SCAN": {"cell_angstrom": [10.5, 10.5, 29.0], "elements": "O Si O Si O O Si Si O Si O Si O O O O Si O O O O Si Si O O O Si O O O O O Si O O O O Si O O O O Si O O Si Si Si O O O Si O O Si O O O O O O Si Si O O O O O Si Si Si Si O O O O O Hf O Hf O Hf O O O O Hf O O O Hf O O O Hf Hf O O O O O Hf O O O Hf O O O O O Hf Hf Hf Hf Hf Hf O O Hf O O O O Hf Hf O Hf O O Hf O Hf O O O O Hf Hf Hf O O O O Ti O Pb Ti Pb O O O O O O Ti O O O O Ti O Pb Pb", "tags": "11000111100000111010100001100110101010001001010000001100100111111111110012121112111122121221121111122122122212211212212221221212222211112212121111111111111111111111", "positions_angstrom": [[5.26, 5.285, 15.919], [7.009, 2.316, 11.142], [5.775, 4.204, 5.461], [0.482, 7.724, 6.104], [7.397, 4.171, 7.471], [2.856, 3.857, 9.896], [5.604, 10.465, 10.587], [1.454, 6.232, 15.898], [6.471, 3.545, 12.036], [7.151, 4.893, 6.024], [1.87, 5.605, 8.34], [2.647, 4.184, 8.35], [4.549, 8.046, 6.362], [10.038, 4.964, 7.336], [7.019, 2.662, 9.564], [5.964, 5.921, 11.016], [5.68, 6.978, 9.832], [0.224, 9.252, 5.56], [7.139, 7.823, 9.818], [6.677, 8.81, 7.475], [5.739, 1.337, 11.401], [1.114, 0.074, 6.013], [10.056, 5.0, 5.705], [2.691, 8.866, 8.266], [0.391, 0.531, 7.381], [0.407, 3.731, 11.002], [2.004, 3.342, 11.176], [0.072, 7.45, 7.68], [1.223, 1.496, 5.231], [10.328, 6.037, 9.911], [8.955, 9.618, 11.203], [8.544, 4.627, 5.2], [3.307, 9.062, 9.725], [0.797, 4.043, 5.224], [2.296, 1.744, 11.043], [3.434, 2.932, 5.516], [6.846, 10.342, 9.572], [5.918, 7.465, 6.993], [4.088, 4.281, 7.615], [10.306, 6.548, 5.222], [0.179, 6.729, 15.049], [8.363, 1.619, 7.566], [0.286, 5.98, 8.36], [2.094, 9.479, 10.729], [2.669, 10.062, 6.066], [7.078, 5.016, 11.84], [9.507, 0.617, 8.188], [7.537, 9.067, 8.821], [5.611, 6.534, 8.286], [2.092, 7.518, 6.052], [8.942, 9.605, 8.293], [4.738, 3.371, 6.418], [8.413, 1.694, 11.708], [9.922, 1.083, 9.69], [7.131, 2.637, 7.956], [1.788, 3.089, 7.478], [0.407, 0.5, 12.156], [5.706, 2.26, 7.189], [6.842, 6.506, 6.056], [8.39, 4.78, 10.91], [4.268, 10.368, 9.708], [9.542, 0.59, 11.194], [7.502, 8.885, 15.329], [4.281, 7.785, 10.117], [6.187, 8.515, 16.253], [1.709, 4.618, 15.926], [3.083, 10.464, 12.865], [5.601, 9.394, 11.803], [1.993, 0.322, 11.704], [9.974, 5.059, 11.184], [1.808, 2.898, 5.84], [3.081, 8.616, 6.7], [8.876, 0.277, 19.656], [1.888, 9.02, 23.375], [5.194, 2.71, 19.072], [5.388, 9.018, 23.371], [2.077, 7.987, 19.519], [0.338, 6.696, 19.243], [7.573, 8.455, 18.515], [3.639, 2.621, 22.937], [1.83, 2.681, 19.477], [3.563, 1.441, 19.178], [6.867, 9.728, 14.076], [0.112, 5.195, 17.944], [3.641, 4.09, 21.546], [7.14, 4.089, 21.556], [1.849, 4.021, 17.958], [1.897, 6.577, 23.32], [10.166, 8.431, 18.488], [0.138, 4.093, 21.559], [7.138, 2.616, 22.942], [4.12, 7.766, 17.474], [5.374, 0.24, 19.721], [8.888, 6.576, 23.327], [3.624, 6.693, 19.212], [0.069, 1.589, 19.211], [5.332, 7.944, 19.596], [2.762, 6.779, 15.047], [1.922, 5.405, 19.721], [1.892, 3.769, 23.367], [7.142, 1.364, 21.356], [4.668, 7.117, 15.71], [3.646, 6.619, 21.361], [0.13, 1.367, 21.361], [8.681, 9.657, 16.117], [5.391, 5.208, 21.844], [0.136, 9.339, 21.562], [7.141, 6.617, 21.365], [3.614, 5.024, 17.946], [3.637, 9.338, 21.555], [8.886, 3.768, 23.375], [5.572, 4.352, 17.736], [8.843, 4.237, 17.789], [3.64, 7.87, 22.948], [1.578, 9.266, 17.986], [0.138, 7.872, 22.955], [8.888, 5.209, 21.851], [1.796, 0.154, 19.619], [5.389, 1.325, 23.307], [7.138, 7.869, 22.951], [3.637, 1.364, 21.356], [7.139, 3.031, 17.504], [7.14, 9.336, 21.557], [5.39, 6.574, 23.321], [5.545, 9.335, 18.167], [0.137, 2.621, 22.945], [5.469, 5.414, 19.62], [5.389, 10.452, 21.838], [0.14, 6.619, 21.37], [8.886, 9.02, 23.379], [1.887, 10.456, 21.844], [5.386, 3.767, 23.368], [7.083, 6.749, 19.349], [2.023, 9.698, 15.969], [0.07, 0.225, 17.68], [8.902, 5.748, 19.68], [1.886, 1.329, 23.312], [8.886, 10.456, 21.845], [7.046, 1.712, 19.162], [1.891, 5.209, 21.845], [8.148, 7.489, 14.808], [8.884, 1.326, 23.318], [8.859, 2.845, 19.355], [2.486, 3.993, 12.54], [3.05, 0.818, 16.005], [1.946, 1.828, 14.965], [3.439, 3.626, 14.404], [4.927, 9.972, 13.561], [1.666, 8.564, 13.977], [4.449, 8.388, 14.086], [10.048, 5.679, 12.686], [7.063, 0.289, 17.791], [4.544, 0.636, 15.019], [7.458, 5.576, 13.285], [1.539, 7.082, 17.302], [9.05, 5.868, 14.365], [3.113, 2.314, 17.291], [10.546, 2.794, 17.434], [7.226, 5.579, 17.722], [3.678, 10.372, 17.802], [8.841, 9.748, 17.976], [9.051, 4.545, 15.617], [10.248, 2.156, 15.288], [7.699, 8.252, 12.276]]}, "run_times": ["melt and quench of 2 cells with the learned potential PET-MAD, 64 runs (164 atoms): 3,334 to 6,077 s each on 4 vCPUs (AMD EPYC).", "r²SCAN relaxation, 127 runs (164 atoms): 115 to 1,108 s each on 16 vCPUs (AMD EPYC, Intel Xeon).", "HSE06 single point, 4 runs (164 atoms): 477 to 693 s each on 16 vCPUs (AMD EPYC)."]}